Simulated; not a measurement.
{"formula": "CsYCdSe3", "space_group": "Cmcm", "property": "infrared spectrum", "method": {"name": "r²SCAN+rVV10, from the harmonic vibrations at Γ and the Born charges, with the response to a field in r²SCAN", "program": "dft", "known_error": "In our tests of r²SCAN on 200 measured infrared and Raman lines of 41 crystals, half of the frequencies were within 1.6% and nine in ten within 7%, soft ones worst, but no intensity was compared with a measurement."}, "notes": ["By symmetry, the optical modes are 5Ag + 4B1g + B2g + 5B3g, seen in Raman spectra alone; 6B1u + 6B2u + 4B3u, seen in infrared spectra alone; and 2Au, seen in neither.", "Only a few kinds of bond are examined in naming a mode's motion, so it may also stretch others.", "The lines are at their harmonic, transverse frequencies. Stability away from Γ wasn't calculated. Intensities are areas, averaged over directions and for a mole of the formula as it's written. A relative one has the largest as 100, and is null where symmetry forbids the line. Brackets give the direction of the field that is absorbed. Only the main shares of the kinetic energy are given.", "The remaining notes are on the crystal's structure and ground state.", "The gap in r²SCAN+rVV10 is typically 20 to 30% too narrow, by our tests."], "caution": "Some of these results are doubtful; see the notes after them.", "values": {"infrared_active_lines": 16, "strongest_line_cm-1": 142, "its_intensity_km_per_mol": 435, "total_intensity_km_per_mol": 1115, "highest_polar_longitudinal_frequency_cm-1": 226, "lines": [{"frequency_cm-1": 40, "symmetry": "B1u (∥ c)", "relative_intensity": 0, "raman_active": false, "kinetic_energy": "Cs 48%, Se 29%, Y 18%"}, {"frequency_cm-1": 42, "symmetry": "Ag", "relative_intensity": null, "raman_active": true, "kinetic_energy": "Cd 40%, Cs 35%, Se 25%"}, {"frequency_cm-1": 43, "symmetry": "B1g", "relative_intensity": null, "raman_active": true, "kinetic_energy": "Cs 82%"}, {"frequency_cm-1": 49, "symmetry": "B3g", "relative_intensity": null, "raman_active": true, "kinetic_energy": "Cs 98%"}, {"frequency_cm-1": 55, "symmetry": "B3u (∥ a)", "relative_intensity": 1, "raman_active": false, "kinetic_energy": "Cs 76%"}, {"frequency_cm-1": 58, "symmetry": "Au", "relative_intensity": null, "raman_active": false, "kinetic_energy": "Se 65%, Y 35%"}, {"frequency_cm-1": 59, "symmetry": "B1u (∥ c)", "relative_intensity": 4, "raman_active": false, "kinetic_energy": "Se 49%, Cs 29%, Y 21%"}, {"frequency_cm-1": 66, "symmetry": "B1g", "relative_intensity": null, "raman_active": true, "kinetic_energy": "Cd 61%, Se 22%, Cs 17%"}, {"frequency_cm-1": 67, "symmetry": "B2u (∥ b)", "relative_intensity": 3, "raman_active": false, "kinetic_energy": "Se 42%, Cd 23%, Y 21%"}, {"frequency_cm-1": 75, "symmetry": "B3u (∥ a)", "relative_intensity": 1, "raman_active": false, "kinetic_energy": "Cd 48%, Se 40%"}, {"frequency_cm-1": 75, "symmetry": "B3g", "relative_intensity": null, "raman_active": true, "kinetic_energy": "Cd 50%, Se 49%"}, {"frequency_cm-1": 75, "symmetry": "Ag", "relative_intensity": null, "raman_active": true, "kinetic_energy": "Cs 64%, Cd 21%"}, {"frequency_cm-1": 79, "symmetry": "B2u (∥ b)", "relative_intensity": 6, "raman_active": false, "kinetic_energy": "Cs 63%, Cd 23%"}, {"frequency_cm-1": 103, "symmetry": "B1u (∥ c)", "relative_intensity": 1, "raman_active": false, "kinetic_energy": "Se 41%, Y 30%, Cd 29%"}, {"frequency_cm-1": 113, "symmetry": "B2g", "relative_intensity": null, "raman_active": true, "kinetic_energy": "Se 100%"}, {"frequency_cm-1": 114, "symmetry": "B1g", "relative_intensity": null, "raman_active": true, "kinetic_energy": "Se 98%"}, {"frequency_cm-1": 128, "symmetry": "B2u (∥ b)", "relative_intensity": 0, "raman_active": false, "kinetic_energy": "Y 59%, Se 30%"}, {"frequency_cm-1": 131, "symmetry": "B3g", "relative_intensity": null, "raman_active": true, "kinetic_energy": "Se 96%"}, {"frequency_cm-1": 136, "symmetry": "Au", "relative_intensity": null, "raman_active": false, "kinetic_energy": "Y 65%, Se 35%"}, {"frequency_cm-1": 136, "symmetry": "B3u (∥ a)", "relative_intensity": 95, "raman_active": false, "kinetic_energy": "Y 65%, Se 35%"}, {"frequency_cm-1": 142, "symmetry": "B1u (∥ c)", "relative_intensity": 100, "raman_active": false, "kinetic_energy": "Se 48%, Y 46%"}, {"frequency_cm-1": 144, "symmetry": "Ag", "relative_intensity": null, "raman_active": true, "kinetic_energy": "Se 98%"}, {"frequency_cm-1": 165, "symmetry": "B1u (∥ c)", "relative_intensity": 2, "raman_active": false, "kinetic_energy": "Y 51%, Se 44%"}, {"frequency_cm-1": 165, "symmetry": "Ag", "relative_intensity": null, "raman_active": true, "kinetic_energy": "Se 74%, Cd 25%", "motion": "stretches Cd–Se"}, {"frequency_cm-1": 166, "symmetry": "B3g", "relative_intensity": null, "raman_active": true, "kinetic_energy": "Se 99%"}, {"frequency_cm-1": 167, "symmetry": "B2u (∥ b)", "relative_intensity": 0, "raman_active": false, "kinetic_energy": "Se 94%"}, {"frequency_cm-1": 168, "symmetry": "B1g", "relative_intensity": null, "raman_active": true, "kinetic_energy": "Se 72%, Cd 28%", "motion": "stretches Cd–Se"}, {"frequency_cm-1": 169, "symmetry": "B3u (∥ a)", "relative_intensity": 13, "raman_active": false, "kinetic_energy": "Se 72%, Cd 28%", "motion": "stretches Cd–Se"}, {"frequency_cm-1": 182, "symmetry": "Ag", "relative_intensity": null, "raman_active": true, "kinetic_energy": "Se 88%", "motion": "stretches Cd–Se"}, {"frequency_cm-1": 189, "symmetry": "B2u (∥ b)", "relative_intensity": 9, "raman_active": false, "kinetic_energy": "Y 70%, Se 29%"}, {"frequency_cm-1": 211, "symmetry": "B3g", "relative_intensity": null, "raman_active": true, "kinetic_energy": "Se 56%, Cd 44%", "motion": "stretches Cd–Se"}, {"frequency_cm-1": 212, "symmetry": "B2u (∥ b)", "relative_intensity": 17, "raman_active": false, "kinetic_energy": "Se 50%, Y 29%, Cd 21%", "motion": "stretches Cd–Se"}, {"frequency_cm-1": 219, "symmetry": "B1u (∥ c)", "relative_intensity": 3, "raman_active": false, "kinetic_energy": "Se 48%, Cd 34%, Y 18%", "motion": "stretches Cd–Se"}]}, "structure": {"cell": {"a": 4.247, "b": 15.82, "c": 11.094}, "sites": [["Cs", "4c", 0, 0.2571, 0.25], ["Y", "4a", 0, 0, 0], ["Cd", "4c", 0, 0.5431, 0.25], ["Se", "4c", 0, 0.9407, 0.25], ["Se", "8f", 0, 0.379, 0.5444]], "relaxed_in": "r²SCAN+rVV10", "starting_structure": "a measured one from the Crystallography Open Database"}, "ground_state": {"method": "r²SCAN+rVV10", "program": "dft", "energy_above_hull_meV_per_atom": 0, "magnetic_order": "none"}, "notes_on_the_results": {"notes": ["The second strongest line, at 136 cm⁻¹, is 95% as strong as the strongest, so a small error could make them change places.", "The Born charges, as means over directions and each element's atoms, are 1.41 for Cs, 3.47 for Y, 1.58 for Cd and −2.16 for Se. A line's dipole needn't follow from the mean Born charges, since their principal values run from 1.10 to 1.84 for Cs, from 1.75 to 4.43 for Y, from 0.91 to 1.97 for Cd and from −3.15 to −1.24 for Se."]}, "run_times": {"this_property": ["r²SCAN+rVV10 finite-difference Γ-point phonons with their ground state (12 atoms, 40 k-points): 84 s on 16 vCPUs (Intel Xeon).", "r²SCAN DFPT permittivity and Born charges with their ground state (12 atoms, 40 k-points, further k-points of its own for the field's response): 32 s on 16 vCPUs (AMD EPYC).", "Together these used 31 vCPU-minutes."]}}